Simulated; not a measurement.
{"formula": "Na2Co(AsO4)(CO3)", "space_group": "P2_1/m", "property": "orbital make-up of the electronic states", "method": {"name": "r²SCAN+U (U = 2.3 eV on Co), with Löwdin's projections of the states", "program": "our DFT code", "known_error": "In our tests on eleven compounds of Cr to Ni, VASP's U, which acts on other orbitals than our DFT code's, gave the d states 1 to 9 points more of the valence edge, in one made the lowest empty state another band's, and moved the d states' centre up by up to 0.4 eV and the anion's p down by up to 0.6 in the five where those were compared, while another choice of orbitals often changes a share by 10 to 60% of itself."}, "notes": ["Our DFT code projects the states on free atoms' orbitals, made orthogonal by Löwdin's method, and our own script averages over energy, so counts and shares are approximate.", "A shell's centre is the mean energy of the middle 80% of its filled states, over all its element's atoms, and its marks are the means around their 10% and 90% points. Its count includes its share of the bonds, so a formally empty shell has one too.", "What a shell has below the lowest energy that is counted, as in the 2s bands of N, O and F, is left out, so its count can be short.", "Energies are from the valence-band top, and states are counted down to −12 eV, or −17 for As 4s. A shell may have gaps between its marks, so its centre is a mean and needn't be a level. Weight in a distant band can pull a mark far out, and the centre too.", "The U lowers the filled states of the shell that it acts on and raises the empty ones, so these figures depend on its size.", "The shares of the highest filled and the lowest empty state are means over any states that are degenerate with them. Those within 0.3 eV can differ, since a flatter band nearby can outweigh that state.", "The rest of the states lies in shells that aren't named, such as most elements' outer s, or in no orbital, as between the atoms. Most metals' empty p shells aren't projected on, so their neighbours' counts and shares take in part of that weight.", "The remaining notes are on the crystal's structure and ground state.", "In a compound of low-spin Fe, Co or Ni without moments, the gap in r²SCAN+U can be too wide as well as too narrow."], "values": {"filled_shells": {"Co 3d": {"electrons_per_atom": 7.1, "centre_eV": -1.75, "lower_mark_eV": -4.5, "upper_mark_eV": -0.3}, "C 2p": {"electrons_per_atom": 1.4, "centre_eV": -5.91, "lower_mark_eV": -6.6, "upper_mark_eV": -4.0}, "As 4s": {"electrons_per_atom": 0.5, "centre_eV": -8.61, "lower_mark_eV": -9.0, "upper_mark_eV": -6.0}, "As 4p": {"electrons_per_atom": 1.2, "centre_eV": -4.73, "lower_mark_eV": -5.9, "upper_mark_eV": -2.1}, "O 2p": {"electrons_per_atom": 4.9, "centre_eV": -2.78, "lower_mark_eV": -6.7, "upper_mark_eV": -0.6}}, "shares_within_0.3_eV_of_the_valence_band_top_percent": {"O 2p": 61, "Co 3d": 38, "the rest": 1}, "shares_within_0.3_eV_of_the_conduction_band_bottom_percent": {"Co 3d": 70, "O 2p": 17, "As 4s": 3, "As 4p": 3, "the rest": 8}, "shares_of_the_highest_filled_state_percent": {"O 2p": 60, "Co 3d": 39, "the rest": 1}, "shares_of_the_lowest_empty_state_percent": {"Co 3d": 70, "O 2p": 15, "As 4s": 4, "As 4p": 2, "the rest": 9}}, "structure": {"cell": {"a": 5.174, "b": 6.442, "c": 8.911, "beta": 92.31}, "sites": [["Na", "4f", 0.2353, -0.0086, 0.2689], ["Co", "2e", 0.7901, 0.25, 0.1612], ["C", "2e", 0.7149, 0.25, 0.4175], ["As", "2e", 0.2864, 0.25, 0.9275], ["O", "2e", 0.1377, 0.25, 0.0917], ["O", "2e", 0.5326, 0.25, 0.311], ["O", "2e", 0.6138, 0.25, 0.9624], ["O", "2e", 0.6747, 0.25, 0.5532], ["O", "2e", 0.9424, 0.25, 0.3598], ["O", "4f", 0.2, 0.0465, 0.8176]], "relaxed_in": "r²SCAN+U (U = 2.3 eV on Co)", "starting_structure": "a calculated one from the Materials Project"}, "ground_state": {"method": "r²SCAN+U", "program": "our DFT code", "energy_above_hull_meV_per_atom": 4, "magnetic_order": "none"}, "run_times": {"this_property": ["Our DFT code, r²SCAN+U single point with density of states (24 atoms, 60 k-points, 693-point k-mesh for the density of states): 83 s on 16 vCPUs (Intel Xeon)."]}}